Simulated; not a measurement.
{"formula": "Mn4CoAl5", "space_group": "P4/mmm", "property": "phonon-limited electrical resistivity", "method": {"name": "Harmonic phonons and their coupling to each spin's electrons by linear response in PBEsol, without spin–orbit coupling, and then the Boltzmann equation with the spins held in the ground state's order, whose result our own script scales to the converged plasma energies", "program": "dft", "known_error": "It leaves out magnons and disorder of the spins, and in our tests it gave 0.24 to 0.79 times the measured resistivities of seven magnets that are ordered at 300 K, and Fe's current a polarisation of 21%, against 77% measured in a film (arXiv:2412.20531)."}, "notes": ["The mesh of phonons stands for a supercell 11 Å wide.", "The resistivity that is given without an axis is the inverse of the conductivity's mean over directions, any mean free path is a mean too, and each plasma energy a root mean square.", "Magnons and disorder of the spins are left out. They add to the resistivity and mix the two spins' currents, the more so the nearer the ordering temperature is, which isn't calculated here.", "A magnet's phonons are interpolated plainly, with no correction from the mesh for the Fermi surface, which can put λ a fifth or more off.", "These numbers are for spins that are held in order, which can itself make directions differ. If the real crystal orders only below 300 K, or not at all, then at 300 K its current isn't polarised, and any disordered moments may scatter more than the phonons do.", "It's in PBEsol since we don't run r²SCAN's linear response on magnets.", "The remaining notes are on the crystal's structure and ground state.", "r²SCAN puts the magnetic metals Cr, Fe and Co too low in energy beside many of their compounds, so one that has been made can seem unstable, most of all where that element is among its competing phases.", "r²SCAN can give a metal moments that are too large, or that the real one lacks, and can choose the wrong order.", "r²SCAN's large moments on Mn made several metals' volumes over 5% too large in our tests."], "structure": {"cell": {"a": 2.798, "c": 17.055}, "sites": [["Mn", "2g", 0, 0, 0.1869], ["Mn", "2g", 0, 0, 0.3954], ["Co", "1a", 0, 0, 0], ["Al", "1d", 0.5, 0.5, 0.5], ["Al", "2h", 0.5, 0.5, 0.0834], ["Al", "2h", 0.5, 0.5, 0.2905]], "relaxed_in": "r²SCAN", "starting_structure": "a calculated one from the Alexandria database"}, "values": {"resistivity_300K_microohm_cm": 19, "resistivity_by_axis_300K_microohm_cm": {"a": 17, "c": 26}, "current_weighted_mean_free_path_300K_nm": 9.9, "size_of_the_currents_spin_polarisation_percent": 0, "carriers_by_spin": {"each": {"plasma_energy_eV": 2.5, "states_at_fermi_level_per_eV_per_atom": 0.22, "electron_phonon_coupling_lambda": 0.24, "transport_electron_phonon_coupling": 0.26}}}, "ground_state": {"method": "r²SCAN", "program": "dft", "energy_above_hull_meV_per_atom": 9, "magnetic_order": "antiferromagnetic"}, "notes_on_the_results": {"notes": ["The values aren't for the structure given, but for the one to which it relaxes again in PBEsol, where its volume is 7.9% smaller, its cell's proportions change by 8% and its atoms move by up to 0.12 Å. The moments within its atoms' spheres are 37% below the ground state's.", "The two spins conduct alike along every direction, so the current isn't polarised.", "Any mean free path isn't scaled to the converged plasma energies, and its convergence wasn't checked. With an eighth of the points on the mesh for the Fermi surface, the resistivity differs by up to 4%. For any spin that carries much of the current, the full mesh's density of states is within 3% of the converged one. The phonons' own mesh wasn't refined. At q = (0, 0, 0.25), q = (0.5, 0, 0.25) and q = (0.5, 0.5, 0.25) in the reciprocal axes of the cell that is given, where a distortion would double the magnetic cell, the phonons are merely interpolated, so an instability there could be missed.", "In PBEsol the crystal relaxed again to a c axis 8% shorter than the ground state's. So a difference from a value for the structure given may be partly the structure's."]}, "run_times": {"this_property": ["PBEsol single point (20 atoms, 64 k-points, spin-polarised): 12 s on 4 vCPUs (AMD EPYC).", "PBEsol single point (20 atoms, 338 k-points, spin-polarised): 10 s on 16 vCPUs (AMD EPYC).", "PBEsol relaxation, 2 runs (20 atoms, 196 k-points, spin-polarised): 8 s (2 steps) and 22 s (8 steps) on 16 vCPUs (AMD EPYC).", "PBEsol DFPT electron–phonon coupling with its ground state and Boltzmann resistivity (20 atoms, 432 k-points, 16-point q-mesh, 8,192-point fine k- and q-mesh, spin-polarised): 5.2 h on 60 vCPUs (Intel Xeon).", "Together these used 314 vCPU-hours."]}}